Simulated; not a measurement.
{"formula": "CaY2Au4In", "space_group": "R-3m", "property": "plasma frequency and Fermi velocity", "method": {"name": "r²SCAN", "program": "The DFT code and BoltzTraP2 26.3.1", "known_error": "In our tests on 28 metals, its plasma frequencies missed the measured ones by 13% in the median and were mostly too high, most of all in the magnets Fe and FeSn, at 1.7 and 2.6 times the measured."}, "notes": ["BoltzTraP2 interpolated the bands from 826 irreducible k-points. The sums over the Fermi surface are at 300 K, without spin–orbit coupling. The plasma frequency is Drude's, unscreened. All electrons are taken to have one mean free path λ, which isn't calculated. Correlations that make electrons heavier are left out."], "structure": {"cell": {"a": 4.965, "c": 24.755}, "sites": [["Ca", "3a", 0, 0, 0], ["Y", "6c", 0, 0, 0.2449], ["Au", "6c", 0, 0, 0.1217], ["Au", "6c", 0, 0, 0.3739], ["In", "3b", 0, 0, 0.5]], "relaxed_in": "r²SCAN", "starting_structure": "a calculated one from the Alexandria database"}, "values": {"plasma_frequency_eV": 3.86, "rms_fermi_velocity_1e5_m_per_s": 5.26, "resistivity_times_mean_free_path_1e-16_ohm_m2": 19.0, "lowest_plasma_frequency_eV": 3.79, "highest_plasma_frequency_eV": 4.0, "resistivity_times_mean_free_path_along_best_axis_1e-16_ohm_m2": 17.7, "resistivity_times_mean_free_path_along_worst_axis_1e-16_ohm_m2": 19.7}, "ground_state": {"method": "r²SCAN", "program": "dft", "energy_above_hull_meV_per_atom": 52, "magnetic_order": "none"}, "notes_on_the_results": {"notes": ["The plasma frequency is 3.79 eV in the ab plane and 4.00 along c, with a root mean square of 3.86. On their own k-mesh, these sums have 0.45 states per eV and atom at the Fermi level.", "The resistivity times λ is 19.7 × 10⁻¹⁶ Ω m² in the ab plane and 17.7 along c, with a harmonic mean of 19.0."]}, "run_times": {"this_property": ["r²SCAN single point with band energies (8 atoms, 256 k-points, bands at 58 k-points): 15 s on 4 vCPUs (AMD EPYC).", "r²SCAN single point with band energies, 6 runs (8 atoms, 256 k-points): from 10 s (bands at 132 k-points) to 20 s (bands at 826 k-points) on 16 vCPUs (AMD EPYC), summing to 77 s.", "BoltzTraP2, band interpolation and Boltzmann transport, 4 runs (8 atoms, 4 bands): from 5 s (58 irreducible k-points) to 8 s (826 irreducible k-points) on 4 vCPUs (Intel Xeon), summing to 23 s.", "Together these used 23 vCPU-minutes."]}}